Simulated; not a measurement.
{"formula": "Y2Fe2C3", "space_group": "C2/m", "property": "Bader charges", "method": {"name": "r²SCAN, with Bader's analysis of the density", "program": "our DFT code", "known_error": "In our tests on over 100 crystals, our DFT code's and VASP's mean charges of an element differed by 0.01 e in the median, and by about 0.3 e at most, in perchlorates, where our DFT code's match a calculation with all the electrons."}, "notes": ["Sites are numbered by element in the order of the structure's list, and are given only where an element's atoms differ by 0.05 e or more.", "A Bader charge is not an oxidation state: in a salt it's usually smaller, and in an alloy it also counts how the atoms share the space.", "Our own script averages the atoms' charges, and gives any maximum of the density on a bond between two like atoms of a non-metal or metalloid to those atoms.", "Electrons between the atoms, as in an electride, count as an atom's unless the density has a maximum there.", "The remaining notes are on the crystal's structure and ground state.", "r²SCAN puts the magnetic metals Cr, Fe and Co too low in energy beside many of their compounds, so one that has been made can seem unstable, most of all where that element is among its competing phases."], "caution": "The crystal's structure or ground state is in some doubt; see the notes after the results.", "structure": {"cell": {"a": 10.06, "b": 3.4, "c": 6.106, "beta": 123.85}, "sites": [["Y", "4i", 0.4301, 0, 0.6682], ["Fe", "4i", 0.2017, 0, 0.0842], ["C", "2a", 0, 0, 0], ["C", "4i", 0.1947, 0, 0.7525]], "relaxed_in": "r²SCAN", "starting_structure": "a calculated one from the Open Quantum Materials Database"}, "values": {"mean_charges_e": {"Y": 1.73, "Fe": 0.53, "C": -1.5}, "charges_of_unlike_sites_e": {"C1": -1.55, "C2": -1.48}, "mean_basin_volumes_Å3": {"Y": 13.8, "Fe": 10.1, "C": 13.0}}, "ground_state": {"method": "r²SCAN", "program": "our DFT code", "energy_above_hull_meV_per_atom": 117, "magnetic_order": "antiferromagnetic"}, "notes_on_the_results": {"notes": ["The remaining notes are on the crystal's structure and ground state.", "DFT often gives a metal weak moments that the real one lacks, so this one's may not be real."]}, "run_times": {"this_property": ["Our DFT code, r²SCAN single point with Bader charges (28 atoms, 320 k-points, spin-polarised): 2.7 min on 16 vCPUs (Intel Xeon)."]}}